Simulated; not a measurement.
{"formula": "Ca2RhGa2", "space_group": "C2/m", "property": "optical response and colour of a metal", "method": {"name": "r²SCAN", "program": "dft", "known_error": "In our tests on 21 metals, its reflectance near 633 nm missed the measured one by 4 percentage points in the median, but by 19 to 28 in copper, TiN and AuAl₂, and in an earlier test by 38 in VN."}, "notes": ["The spectrum is that of independent particles, without local fields or spin–orbit coupling. The free electrons' damping isn't calculated, but taken as 0.1 eV. The transitions between bands are smeared by 0.1 eV, and their lifetimes, which would smooth peaks and dips, are left out.", "A reflectance is a flat surface's at normal incidence, and the colour is that of its mirror reflection in daylight. They and ε are means over polarisations. The film is free-standing and has that mean ε, and the sunlight is AM1.5G. The sphere is far smaller than the wavelength, and a value for a range is a mean over photon energy.", "The lowest plasmon is taken as the first energy at which ε₁ rises through zero with an ε₂ under 2, or under 5 if that zero is sharp. The strongest peak of energy loss can lie far higher. Over 8 eV ε₁ often grazes zero, so the plasmon can be many eV wide, and another zero could have counted. Its energy hasn't been tested against measurement."], "values": {"unscreened_plasma_energy_of_free_electrons_eV": 3.06, "least_unscreened_plasma_energy_over_polarisations_eV": 1.95, "polarisation_of_plasmon_and_onset": "in the direction in which the crystal conducts best", "lowest_plasmon_eV": 12.65, "interband_onset_eV": null, "reflectance_percent": {"450 nm": 51, "550 nm": 57, "633 nm": 57, "650 nm": 57}, "permittivity_at_633_nm": {"ε1": -4.9, "ε2": 16}, "interband_ε2": {"0.5 eV": 69, "0.75 eV": 38, "1 eV": 29, "1.25 eV": 25, "1.5 eV": 24, "2 eV": 16, "3 eV": 7.6, "5 eV": 4.1}, "plasmonic_quality_−ε1/ε2_at_633_nm": 0.31, "colour_CIELAB": {"L*": 80, "a*": -1, "b*": 6, "C*": 6}, "sunlight_absorbed_by_an_opaque_piece_percent": 41, "daylight_through_a_10_nm_film_percent": 32, "width_of_hyperbolic_range_eV": 0.0, "absorption_of_a_small_sphere_in_water_um2_per_um3": {"400 to 700 nm": 25, "700 to 1350 nm": 6.1}, "mean_interband_ε2_from_800_to_2500_nm": 34}, "structure": {"cell": {"a": 10.612, "b": 4.438, "c": 10.757, "beta": 118.86}, "sites": [["Ca", "4i", 0.0008, 0, 0.3326], ["Ca", "4i", 0.1949, 0, 0.1129], ["Rh", "4i", 0.2796, 0, 0.6319], ["Ga", "4i", 0.3429, 0, 0.4361], ["Ga", "4i", 0.4939, 0, 0.8764]], "relaxed_in": "r²SCAN", "starting_structure": "a calculated one from the Alexandria database"}, "ground_state": {"method": "r²SCAN", "program": "dft", "energy_above_hull_meV_per_atom": 28, "magnetic_order": "none"}, "notes_on_the_results": {"notes": ["The free electrons' plasma energy is 3.06 eV (4.0 along b, 2.9 at 46° from c and 1.9 at 17° from a). The plasmon is given for light polarised in the direction in which the crystal conducts best. That polarisation's ε₁ first rises through zero at 4.33 eV, but with an ε₂ of 3.7 that is too damped to count as a plasmon. With such a loss a zero counts only if its width is under a fifth of its energy, and this one's width is 3.00 eV. The lowest zero that is sharp, or has little loss, is the plasmon at 12.65 eV.", "For light polarised in the direction in which the crystal conducts best, the ε₂ of the transitions between bands is already over 1 at 0.3 eV, the lowest energy that is looked at, so no onset is given. A clear window, in which it stays under 1 just above the plasmon, is looked for only where the plasmon lies under 5 eV.", "At 633 nm, by axis, ε is −7.8 + 18i nearly perpendicular to the ab plane, −6.5 + 14i along b and −0.28 + 15i at 8° from a. Depending on the polarisation, the reflectance runs from 49 to 62%, a contrast of 12 points by the unrounded values.", "The absorption of a small sphere of it in water has no strong, clear peak between 0.5 and 5 eV, but rises to 78 μm² per μm³ by 5 eV. The sphere's plasmon needs ε₁ near −3.5 and a small ε₂.", "From 4.27 eV to 6.94 eV, ε₁ is negative for one polarisation and positive for another, and that is the widest of several such stretches. But to count as hyperbolic it has to be larger in size than ε₂ in both, and no such range is 0.05 eV wide. Within that stretch it comes nearest at 5.01 eV, where ε is −1.3 + 4.2i perpendicular to the bc plane and 1.2 + 3.7i along b."]}, "run_times": {"this_property": ["r²SCAN single point with independent-particle optics (10 atoms, 288 k-points, 144-point k-mesh for the optics, 157 bands, k·p interpolation between the k-points): 51 s on 16 vCPUs (AMD EPYC)."]}}